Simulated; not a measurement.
{"formula": "Ni2GaSeS2", "space_group": "P1", "property": "phonon spectrum", "method": {"name": "harmonic phonons by finite displacements in r²SCAN", "program": "The DFT code for the forces and phonopy 4.13 for the interpolation, with our own scripts for the force constants and sums", "known_error": "In our tests of r²SCAN on magnetic insulators, mostly with a U, the highest optical frequency at Γ, without any longitudinal shift, was typically 1% from the measured one and at worst 35% (17 crystals), and the entropy, which lacks the spins' part, up to 22% too low (4)."}, "notes": ["The force constants are from frozen waves at 8 distinct wavevectors, on a superlattice that is at least 12 Å across.", "The sums over the modes are given whether or not the crystal survives to each temperature, and leave out anharmonicity, thermal expansion and the spins' part.", "An instability between the calculated wavevectors could be missed, as could a weak one to a uniform strain.", "The Debye temperature is that of a Debye spectrum with the same mean frequency, and can lie far from the usual one, which rests on the sound waves.", "The dispersion's lines are in the reciprocal axes of the conventional cell, and run from Γ up to the wave that doubles the primitive cell. A point with * is interpolated, which is least sure for the lowest branches, and can make a real mode imaginary. Without the LO–TO splitting, its longitudinal modes may be too low at ζ = 0, and any interpolated point is less sure.", "Wavevectors q are in the reciprocal axes of the conventional cell.", "The remaining notes are on the crystal's structure and ground state.", "r²SCAN's large moments can open a gap in a chalcogenide or pnictide of Fe, Co or Ni that is really a metal, as FeSe is, though a real gap may also be over twice as wide.", "r²SCAN can choose the wrong magnetic order, or give one to a crystal that really has none."], "caution": "Some of these results are doubtful; see the notes after them.", "values": {"has_imaginary_modes": false, "highest_frequency_cm-1": 369, "optical_frequencies_at_gamma_cm-1": [64, 71, 74, 88, 94, 98, 108, 116, 124, 131, 171, 177, 180, 187, 194, 203, 210, 216, 222, 231, 240, 296, 299, 313, 325, 329, 331, 336, 339, 346, 356, 360, 368], "frequencies_at_zone_boundary_cm-1": {"q = (1/2, 0, 0)": [35, 60, 65, 72, 75, 86, 90, 97, 99, 105, 109, 120, 128, 131, 172, 179, 180, 201, 208, 212, 222, 225, 231, 242, 296, 298, 309, 328, 330, 334, 337, 340, 347, 354, 355, 367], "q = (1/2, 1/2, 0)": [36, 69, 70, 77, 81, 91, 94, 98, 102, 112, 116, 123, 133, 139, 167, 173, 179, 191, 208, 211, 220, 225, 230, 240, 294, 300, 305, 325, 330, 332, 339, 343, 351, 354, 355, 364], "q = (0, 0, 1/2)": [45, 51, 55, 58, 83, 88, 92, 101, 110, 113, 122, 132, 133, 138, 167, 178, 187, 191, 208, 211, 217, 222, 232, 240, 297, 304, 307, 319, 328, 331, 337, 339, 349, 356, 359, 369], "q = (0, 1/2, 0)": [51, 64, 68, 78, 88, 88, 94, 99, 103, 114, 117, 125, 129, 141, 163, 178, 181, 187, 204, 213, 220, 225, 229, 241, 293, 297, 309, 324, 332, 334, 337, 342, 351, 354, 359, 365], "q = (1/2, 1/2, 1/2)": [52, 67, 68, 73, 77, 84, 85, 95, 100, 104, 105, 110, 142, 154, 164, 166, 174, 197, 212, 212, 223, 227, 233, 240, 299, 305, 307, 321, 327, 335, 337, 342, 349, 353, 356, 363], "q = (0, 1/2, 1/2)": [56, 67, 69, 73, 80, 84, 86, 95, 98, 101, 107, 113, 144, 149, 166, 171, 184, 187, 209, 212, 223, 227, 234, 239, 298, 305, 308, 316, 330, 334, 336, 340, 352, 353, 355, 364], "q = (1/2, 0, 1/2)": [61, 76, 80, 82, 85, 90, 92, 96, 98, 104, 112, 121, 144, 155, 159, 164, 178, 184, 205, 211, 222, 228, 232, 240, 293, 300, 310, 325, 329, 331, 339, 340, 349, 355, 357, 366]}, "dispersion_cm-1": {"(ζ, 0, 0)": {"ζ = 0": [0, 0, 0, 64, 71, 74, 88, 94, 98, 108, 116, 124, 131, 171, 177, 180, 187, 194, 203, 210, 216, 222, 231, 240, 296, 299, 313, 325, 329, 331, 336, 339, 346, 356, 360, 368], "ζ = 1/4*": [25, 46, 62, 66, 76, 82, 87, 92, 100, 104, 111, 117, 122, 161, 173, 179, 183, 200, 206, 210, 218, 225, 231, 240, 296, 298, 310, 326, 329, 334, 336, 339, 348, 354, 358, 368], "ζ = 1/2": [35, 60, 65, 72, 75, 86, 90, 97, 99, 105, 109, 120, 128, 131, 172, 179, 180, 201, 208, 212, 222, 225, 231, 242, 296, 298, 309, 328, 330, 334, 337, 340, 347, 354, 355, 367]}, "(0, ζ, 0)": {"ζ = 0": [0, 0, 0, 64, 71, 74, 88, 94, 98, 108, 116, 124, 131, 171, 177, 180, 187, 194, 203, 210, 216, 222, 231, 240, 296, 299, 313, 325, 329, 331, 336, 339, 346, 356, 360, 368], "ζ = 1/4*": [33, 44, 60, 70, 78, 87, 94, 97, 104, 106, 109, 121, 122, 166, 168, 179, 183, 192, 204, 210, 218, 224, 230, 240, 295, 298, 310, 325, 330, 333, 336, 340, 349, 355, 360, 367], "ζ = 1/2": [51, 64, 68, 78, 88, 88, 94, 99, 103, 114, 117, 125, 129, 141, 163, 178, 181, 187, 204, 213, 220, 225, 229, 241, 293, 297, 309, 324, 332, 334, 337, 342, 351, 354, 359, 365]}, "(0, 0, ζ)": {"ζ = 0": [0, 0, 0, 64, 71, 74, 88, 94, 98, 108, 116, 124, 131, 171, 177, 180, 187, 194, 203, 210, 216, 222, 231, 240, 296, 299, 313, 325, 329, 331, 336, 339, 346, 356, 360, 368], "ζ = 1/4*": [28, 31, 59, 68, 70, 79, 91, 93, 101, 110, 115, 126, 132, 161, 173, 179, 186, 192, 205, 211, 217, 222, 232, 240, 297, 300, 310, 322, 329, 331, 337, 339, 348, 356, 359, 368], "ζ = 1/2": [45, 51, 55, 58, 83, 88, 92, 101, 110, 113, 122, 132, 133, 138, 167, 178, 187, 191, 208, 211, 217, 222, 232, 240, 297, 304, 307, 319, 328, 331, 337, 339, 349, 356, 359, 369]}}, "density_of_states": {"bin_width_cm-1": 20, "percent_of_modes": [0, 1, 3, 8, 11, 9, 3, 3, 7, 5, 7, 8, 2, 0, 4, 4, 12, 10, 3]}, "mean_frequency_cm-1": 205, "mean_frequency_by_element_cm-1": {"Ni": 161, "Ga": 173, "Se": 167, "S": 283}, "debye_temperature_of_the_mean_frequency_K": 392, "widest_gap_cm-1": 51, "branch_groups": [{"branches": 24, "range_cm-1": [0, 242], "kinetic_energy_percent": {"Ni": 43, "Se": 25, "Ga": 21, "S": 11}}, {"branches": 12, "range_cm-1": [293, 369], "kinetic_energy_percent": {"S": 78, "Ni": 15}}], "zero_point_energy_meV_per_atom": 38.0, "vibrational_free_energy_meV_per_atom": {"50 K": 38, "100 K": 34, "200 K": 17, "298 K": -10, "600 K": -134, "1000 K": -357}, "vibrational_entropy_J_per_K_mol_atoms": {"50 K": 3.3, "100 K": 10.0, "200 K": 21.9, "298 K": 30.5, "600 K": 47.0, "1000 K": 59.6}, "isochoric_heat_capacity_J_per_K_mol_atoms": {"50 K": 6.3, "100 K": 13.4, "200 K": 20.4, "298 K": 22.6, "600 K": 24.3, "1000 K": 24.7}, "isochoric_specific_heat_at_298_K_J_per_g_K": 0.411, "mean_on_site_force_constant_N_per_m": {"Ni": 115, "Ga": 159, "Se": 150, "S": 169}, "rms_displacement_along_one_axis_at_298_K_Å": {"Ni": 0.109, "Ga": 0.1, "Se": 0.092, "S": 0.099}, "rms_displacement_along_one_axis_at_0_K_Å": {"Ni": 0.049, "Ga": 0.044, "Se": 0.041, "S": 0.05}, "rms_displacement_by_axis_at_298_K_Å": {"Ni": {"a": 0.108, "b": 0.106, "c": 0.109}, "Ga": {"a": 0.097, "b": 0.099, "c": 0.102}, "Se": {"a": 0.091, "b": 0.09, "c": 0.092}, "S": {"a": 0.095, "b": 0.099, "c": 0.102}}}, "structure": {"cell": {"a": 6.437, "b": 6.474, "c": 6.561, "alpha": 70, "beta": 78.77, "gamma": 60.87}, "sites": [["Ni", "1a", 0, 0, 0], ["Ni", "1a", 0.0487, 0.4553, 0.4809], ["Ni", "1a", 0.3882, 0.3457, 0.9805], ["Ni", "1a", 0.7027, 0.1789, 0.521], ["Ga", "1a", 0.3555, 0.8129, 0.5114], ["Ga", "1a", 0.7179, 0.6359, 0.0114], ["Se", "1a", 0.3542, 0.9644, 0.1161], ["Se", "1a", 0.7189, 0.7741, 0.6145], ["S", "1a", 0.0341, 0.1035, 0.6423], ["S", "1a", 0.0468, 0.6123, 0.119], ["S", "1a", 0.3486, 0.4431, 0.6221], ["S", "1a", 0.6975, 0.2717, 0.1539]], "relaxed_in": "r²SCAN", "starting_structure": "a calculated one from the Open Quantum Materials Database"}, "ground_state": {"method": "r²SCAN", "program": "dft", "energy_above_hull_meV_per_atom": 54, "magnetic_order": "antiferromagnetic"}, "notes_on_the_results": {"notes": ["With so small a gap the electrons are smeared by 0.15 eV, as a metal's are, which can put some of them across it.", "The band gap in r²SCAN is too small for Born charges, so the LO–TO splitting is left out near Γ, and the top of each band of modes may be too low. So may the highest frequency, and any gap between the bands may be too wide or not be real.", "The zone's boundary is listed only where a wave doubles the cell. The softest mode there has 32% of its kinetic energy on Ni, 27% on Ga, 27% on Se and 14% on S.", "The forces are those of its calculated antiferromagnetic order at 0 K.", "The remaining notes are on the crystal's structure and ground state.", "The crystal's relaxation began in space group Cc with 12 atoms in the primitive cell, and didn't keep that symmetry."]}, "run_times": {"this_property": ["r²SCAN single point, 325 runs (spin-polarised): from 76 s (24 atoms, 192 k-points) to 11 min (48 atoms, 96 k-points) on 16 vCPUs, summing to 26 h.", "phonopy, phonon spectrum and thermal properties from given force constants (12 atoms): 2 s on 4 vCPUs (AMD EPYC).", "phonopy, phonon density of states from given force constants (12 atoms): 2 s on 4 vCPUs (AMD EPYC).", "phonopy, phonon dispersion from given force constants (12 atoms): 2 s on 4 vCPUs (AMD EPYC).", "Together these used 423 vCPU-hours."]}}